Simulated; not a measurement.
{"formula": "AgPH2Se4", "space_group": "P1", "property": "Bader charges", "method": {"name": "r²SCAN, with Bader's analysis of the density", "program": "our DFT code", "known_error": "In our tests on over 100 crystals, our DFT code's and VASP's mean charges of an element differed by 0.01 e in the median, and by about 0.3 e at most, in perchlorates, where our DFT code's match a calculation with all the electrons."}, "notes": ["Sites are numbered by element in the order of the structure's list, and are given only where an element's atoms differ by 0.05 e or more.", "A Bader charge is not an oxidation state: in a salt it's usually smaller, and in an alloy it also counts how the atoms share the space.", "Our own script averages the atoms' charges, and gives any maximum of the density on a bond between two like atoms of a non-metal or metalloid to those atoms.", "The remaining notes are on the crystal's structure and ground state.", "r²SCAN puts Cu's and Ag's filled d levels too high, so such a compound's gap is typically 0.6 to 1.1 eV too narrow, and can close."], "values": {"mean_charges_e": {"Ag": 0.34, "P": 0.51, "H": -0.03, "Se": -0.2}, "charges_of_unlike_sites_e": {"Se1": -0.36, "Se2": -0.03, "Se3": 0.01, "Se4": -0.42}, "mean_basin_volumes_Å3": {"Ag": 24.4, "P": 15.8, "H": 7.3, "Se": 32.9}}, "structure": {"cell": {"a": 5.949, "b": 6.19, "c": 6.582, "alpha": 116.36, "beta": 116.25, "gamma": 90.34}, "sites": [["Ag", "1a", 0, 0, 0], ["P", "1a", 0.7422, 0.2418, 0.505], ["H", "1a", 0.338, 0.0015, 0.5162], ["H", "1a", 0.6525, 0.53, 0.923], ["Se", "1a", 0.1018, 0.2132, 0.7742], ["Se", "1a", 0.4028, 0.899, 0.3025], ["Se", "1a", 0.6054, 0.5785, 0.7087], ["Se", "1a", 0.7462, 0.2946, 0.2055]], "relaxed_in": "r²SCAN", "starting_structure": "a calculated one from the Alexandria database"}, "ground_state": {"method": "r²SCAN", "program": "our DFT code", "energy_above_hull_meV_per_atom": 27, "magnetic_order": "none"}, "run_times": {"this_property": ["Our DFT code, r²SCAN single point with Bader charges (8 atoms, 240 k-points): 12 s on 16 vCPUs (Intel Xeon)."]}}